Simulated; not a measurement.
{"formula": "Co3VSe2S2", "space_group": "Cmm2", "property": "Bader charges", "method": {"name": "r²SCAN, with Bader's analysis of the density", "program": "our DFT code", "known_error": "In our tests on over 100 crystals, our DFT code's and VASP's mean charges of an element differed by 0.01 e in the median, and by about 0.3 e at most, in perchlorates, where our DFT code's match a calculation with all the electrons."}, "notes": ["A Bader charge is not an oxidation state: in a salt it's usually smaller, and in an alloy it also counts how the atoms share the space.", "Our own script averages the atoms' charges, and gives any maximum of the density on a bond between two like atoms of a non-metal or metalloid to those atoms.", "The remaining notes are on the crystal's structure and ground state.", "r²SCAN's large moments can open a gap in a chalcogenide or pnictide of Fe, Co or Ni that is really a metal, as FeSe is, though a real gap may also be over twice as wide.", "r²SCAN can choose the wrong magnetic order, or give one to a crystal that really has none.", "r²SCAN puts the magnetic metals Cr, Fe and Co too low in energy beside many of their compounds, so this crystal's energy above the hull may be too high."], "caution": "The crystal's structure or ground state is in some doubt; see the notes after the results.", "values": {"mean_charges_e": {"Co": 0.61, "V": 1.31, "Se": -0.7, "S": -0.88}, "mean_basin_volumes_Å3": {"Co": 13.4, "V": 9.8, "Se": 28.5, "S": 24.8}}, "structure": {"cell": {"a": 7.486, "b": 7.789, "c": 5.37}, "sites": [["Co", "2a", 0, 0, 0], ["Co", "4c", 0.25, 0.25, 0.4548], ["V", "2a", 0, 0, 0.5015], ["Se", "4e", 0, 0.253, 0.7416], ["S", "4d", 0.24, 0, 0.2521]], "relaxed_in": "r²SCAN", "starting_structure": "a calculated one from the Open Quantum Materials Database"}, "ground_state": {"method": "r²SCAN", "program": "our DFT code", "energy_above_hull_meV_per_atom": 33, "magnetic_order": "antiferromagnetic"}, "notes_on_the_results": {"notes": ["The remaining notes are on the crystal's structure and ground state.", "In its magnetic order, a distortion strains the crystal by up to 0.9% and shifts atoms by up to 0.07 Å, which is averaged out in the structure that is given."]}, "run_times": {"this_property": ["Our DFT code, r²SCAN single point with Bader charges (16 atoms, 128 k-points, spin-polarised): 66 s on 16 vCPUs (AMD EPYC)."]}}